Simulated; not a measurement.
{"formula": "Na5W14O44", "space_group": "P-1", "property": "Bader charges", "method": {"name": "r²SCAN+U (U = 3 eV on W), with Bader's analysis of the density", "program": "our DFT code", "known_error": "In our tests on over 100 crystals, our DFT code's and VASP's mean charges of an element differed by 0.01 e in the median, and by about 0.3 e at most, in perchlorates, where our DFT code's match a calculation with all the electrons."}, "notes": ["Sites are numbered by element in the order of the structure's list, and are given only where an element's atoms differ by 0.05 e or more.", "A Bader charge is not an oxidation state: in a salt it's usually smaller, and in an alloy it also counts how the atoms share the space.", "Our own script averages the atoms' charges, and gives any maximum of the density on a bond between two like atoms of a non-metal or metalloid to those atoms.", "Electrons between the atoms, as in an electride, count as an atom's unless the density has a maximum there.", "The values leave out spin–orbit coupling.", "The remaining notes are on the crystal's structure and ground state.", "r²SCAN+U can choose the wrong magnetic order, or give one to a crystal that really has none."], "caution": "The crystal's structure or ground state is in some doubt; see the notes after the results.", "values": {"mean_charges_e": {"Na": 0.91, "W": 3.17, "O": -1.11}, "charges_of_unlike_sites_e": {"W1": 3.21, "W2": 3.21, "W3": 3.22, "W4": 3.24, "W5": 3.12, "W6": 3.19, "W7": 3.02, "O1": -1.21, "O2": -1.15, "O3": -1.15, "O4": -1.15, "O5": -1.15, "O6": -1.05, "O7": -0.93, "O8": -1.16, "O9": -1.1, "O10": -1.16, "O11": -0.97, "O12": -1.01, "O13": -0.95, "O14": -1.06, "O15": -1.17, "O16": -1.12, "O17": -1.17, "O18": -1.16, "O19": -1.18, "O20": -1.18, "O21": -1.16, "O22": -1.16}, "mean_basin_volumes_Å3": {"Na": 8.9, "W": 9.3, "O": 15.4}}, "structure": {"cell": {"a": 7.289, "b": 7.308, "c": 18.515, "alpha": 96.15, "beta": 90.67, "gamma": 119.62}, "sites": [["Na", "1a", 0, 0, 0], ["Na", "2i", 0.1883, 0.3434, 0.1612], ["Na", "2i", 0.3008, 0.058, 0.6128], ["W", "2i", 0.1895, 0.864, 0.1845], ["W", "2i", 0.2255, 0.4552, 0.3732], ["W", "2i", 0.213, 0.9561, 0.4014], ["W", "2i", 0.2783, 0.552, 0.5962], ["W", "2i", 0.2903, 0.1251, 0.8194], ["W", "2i", 0.3173, 0.6344, 0.8139], ["W", "2i", 0.3445, 0.6869, 0.0267], ["O", "2i", 0.0131, 0.05, 0.8482], ["O", "2i", 0.0227, 0.4163, 0.8271], ["O", "2i", 0.0598, 0.618, 0.6085], ["O", "2i", 0.0689, 0.26, 0.6089], ["O", "2i", 0.1503, 0.173, 0.3917], ["O", "2i", 0.1882, 0.9173, 0.2794], ["O", "2i", 0.1988, 0.4081, 0.2805], ["O", "2i", 0.208, 0.8198, 0.0651], ["O", "2i", 0.2172, 0.4245, 0.0469], ["O", "2i", 0.2327, 0.8394, 0.8264], ["O", "2i", 0.2425, 0.086, 0.7265], ["O", "2i", 0.2606, 0.5141, 0.5014], ["O", "2i", 0.249, 0.991, 0.4944], ["O", "2i", 0.2913, 0.5856, 0.7179], ["O", "2i", 0.3003, 0.7442, 0.3844], ["O", "2i", 0.3358, 0.6836, 0.9311], ["O", "2i", 0.3824, 0.1756, 0.9378], ["O", "2i", 0.3845, 0.4196, 0.8321], ["O", "2i", 0.3934, 0.1612, 0.1737], ["O", "2i", 0.405, 0.7978, 0.1814], ["O", "2i", 0.4861, 0.4681, 0.6111], ["O", "2i", 0.4884, 0.8363, 0.6127]], "relaxed_in": "r²SCAN+U (U = 3 eV on W)", "starting_structure": "a measured one from the Crystallography Open Database"}, "ground_state": {"method": "r²SCAN+U", "program": "our DFT code", "energy_above_hull_meV_per_atom": 10, "magnetic_order": "ferromagnetic", "kind_of_order_is_decided_in_this_method": false}, "notes_on_the_results": {"notes": ["The remaining notes are on the crystal's structure and ground state.", "The magnetic order is undecided, since a rougher run with opposed spins, which are slight within the atomic spheres, ended near or below parallel spins and wasn't followed up.", "The ground state's Fermi level lies about 0.2 eV above a gap of about 2.7 eV, with 1 electron between them for every 63 atoms. A functional without exact exchange, or a high symmetry, can spread out a carrier that the real crystal traps.", "The crystal comes out as a metal with its U, which suits insulators: a U favours moments, and an order of charges or orbitals that would open a gap can be missed.", "Spin–orbit coupling takes the ground state's density of states at the Fermi level from 0.05 to 0.08 per eV per atom."]}, "run_times": {"this_property": ["Our DFT code, r²SCAN+U single point with Bader charges (63 atoms, 140 k-points, spin-polarised): 17 min on 32 vCPUs (Intel Xeon)."]}}